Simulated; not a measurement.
{"formula": "Rb3Ca2Br2Cl5", "space_group": "I4/mmm", "property": "spin–orbit splittings at the band edges", "method": {"name": "r²SCAN with spin–orbit coupling", "program": "dft", "known_error": "In our tests on 11 semiconductors with no atom heavier than tellurium, r²SCAN's split-off energies were typically 5% under the measured ones (in Carrier and Wei, arXiv:cond-mat/0403409), while its gaps are usually too narrow, and its spin splittings have had only one test against measurement (Sakano et al., arXiv:1205.3005)."}, "notes": ["The bands, and so the gap, were made self-consistent with spin–orbit coupling, with no atom moved.", "The crystal has an inversion, which with time reversal keeps every level twofold, so no band's spins are split.", "The remaining notes are on the crystal's structure and ground state.", "The gap of a halide in r²SCAN+rVV10 is typically 25 to 35% too narrow, by our tests."], "structure": {"cell": {"a": 5.309, "c": 27.661}, "sites": [["Rb", "2a", 0, 0, 0], ["Rb", "4e", 0, 0, 0.1787], ["Ca", "4e", 0, 0, 0.4028], ["Br", "4e", 0, 0, 0.3003], ["Cl", "2b", 0, 0, 0.5], ["Cl", "8g", 0, 0.5, 0.0936]], "relaxed_in": "r²SCAN+rVV10", "starting_structure": "a calculated one from the Alexandria database"}, "values": {"r²SCAN_gap_without_the_coupling_eV": 5.38, "r²SCAN_gap_with_the_coupling_eV": 5.27, "valence_top_at": "Γ", "conduction_bottom_at": "Γ", "valence_spin_splitting_meV": 0, "valence_spin_splitting_coefficient_α_eV_Å": 0, "conduction_spin_splitting_meV": 0, "conduction_spin_splitting_coefficient_α_eV_Å": 0}, "ground_state": {"method": "r²SCAN+rVV10", "program": "dft", "energy_above_hull_meV_per_atom": 10, "magnetic_order": "none"}, "notes_on_the_results": {"notes": ["Without the coupling, neither edge is a threefold level that lies clear of the other bands, so no split-off energy is given."]}, "run_times": {"this_property": ["r²SCAN single point, 2 runs (12 atoms): 10 s (25 k-points) and 18 s (100 k-points) on 4 vCPUs (Intel Xeon).", "r²SCAN single point with band energies, 2 runs (12 atoms, 25 k-points): 14 s (bands at 7 k-points) and 24 s (bands at 30 k-points) on 4 vCPUs (Intel Xeon).", "r²SCAN+SOC single point with band energies (12 atoms, 25 k-points, with a search for the band edges over many further k-points): 16 s on 16 vCPUs (Intel Xeon).", "Together these used 8.7 vCPU-minutes."]}}